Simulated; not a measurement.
{"formula": "InSiSe3", "space_group": "C2/m", "property": "point defect", "of": {"defect": "Se vacancy", "site": ["Se", "4i", 0.3118, 0, 0.3888]}, "method": {"name": "r²SCAN+rVV10 supercell at one k-point, searched from several starting structures in PBEsol, corrected for its size, and set against HSE06's band edges", "program": "VASP 6.6.1, with our DFT code for the band edges and the permittivity, and pydefect 0.10.1 for the correction", "known_error": "Seven anion vacancies' levels were 0.6 eV from measured ones on average; formation energies were 0.5 eV off for Schottky and Frenkel pairs, nearly all in halides, and a like calculation of neutral oxygen vacancies was 0.8 eV off."}, "caution": "Some of these results are doubtful; see the notes after them.", "structure": {"cell": {"a": 13.063, "b": 3.724, "c": 10.424, "beta": 91.78}, "sites": [["In", "4i", 0.0912, 0, 0.4362], ["Si", "4i", 0.403, 0, 0.2054], ["Se", "4i", 0.1432, 0, 0.9197], ["Se", "4i", 0.3118, 0, 0.3888], ["Se", "4i", 0.4239, 0, 0.7574]], "relaxed_in": "r²SCAN+rVV10", "starting_structure": "a calculated one from the Alexandria database"}, "values": {"host_band_gap_eV": 1.25, "stable_charges": [2, 1, 0], "further_charges_may_be_stable": true, "transition_levels": [{"charges": "+2/+1", "above_valence_band_eV": 0.01, "below_conduction_band_eV": 1.24}, {"charges": "+1/0", "above_valence_band_eV": 0.21, "below_conduction_band_eV": 1.04}], "formation_energy_with_fermi_level_at_valence_band_top_eV": {"+2": 1.08, "+1": 1.1, "0": 1.31}, "formation_energy_with_fermi_level_in_mid_gap_eV": 1.31, "growth_for_these_energies": {"favours_the_defect": "most", "chemical_potentials_from_elements_at_0_K_eV": {"Se": -0.76}, "in_equilibrium_with": ["the phases into which the crystal would decompose, in its place", "elemental Si", "solid SiSe₂ (structure by analogy)"]}, "opposite_growth": {"chemical_potentials_from_elements_at_0_K_eV": {"Se": -0.73}, "in_equilibrium_with": ["the phases into which the crystal would decompose, in its place", "solid InSe from the Materials Project", "solid In₂Se₃ from the Materials Project"], "adds_to_formation_energy_eV": 0.03}, "unpaired_electrons": {"+2": 0, "+1": 1, "0": 0}, "capture_of_a_carrier": {"charge_before": 1, "captures": "electron", "zero_phonon_line_eV": 1.04, "relaxation_energy_eV": 0.63, "mean_phonon_energy_meV": 24, "huang_rhys_factor": 26.1, "classical_barrier_to_nonradiative_capture_eV": 0.07, "emission_peak_if_radiative_eV": null, "emission_width_at_300_K_eV": null}}, "ground_state": {"method": "r²SCAN+rVV10", "program": "our DFT code", "energy_above_hull_meV_per_atom": 112, "magnetic_order": "none"}, "notes_on_the_results": {"notes": ["From another starting structure this defect rearranged the whole cell, so a lower form exists, its energies are upper limits, and its levels may be wrong.", "Charges from +2 to −2 were calculated, in a supercell of 50 atoms whose images lie 10.4 Å apart. There, at one mean-value k-point, away from Γ, VASP relaxed ten defect structures with PBEsol, and then, with r²SCAN+rVV10, the best at each charge that the defect held. A relaxation stops, often at its first step in the second functional, once it is predicted to gain under 4 meV more in the first or 8 meV in the second, and that gain is counted. One that runs out of steps may have up to 50 meV left. The size correction (after Kumagai and Oba) uses a static permittivity of 8.6 to 19.3 by axis. Of three sites it is on the one that is lowest at a charge of 0, by 0.07 and 0.63 eV in PBEsol. Its other charges were started only there, and on another site its levels may differ.", "Aligned by the mean electrostatic potential, HSE06's valence-band top lies 0.16 eV below r²SCAN+rVV10's, and its conduction-band bottom 0.20 eV above r²SCAN+rVV10's, whose gap is 0.90 eV with the supercell's settings. Unless it is said below, a deep level stays put while those edges move, so its depth changes by that edge's shift.", "At a charge of 0, its nearest Si (at first 2.28 Å away) moves about 0.5 Å inwards. At a charge of +1, with one unpaired electron and 39% of the atoms' spin on one Si, its nearest Si (at first 2.28 Å away) moves by under 0.05 Å on average. At a charge of +2, its nearest Si (at first 2.28 Å away) moves about 0.6 Å outwards.", "These energies put the crystal 59 meV per atom above its competing phases of other formulas, so it is taken as level with them, which narrows the chemical potentials' range or fixes them.", "At a charge of +1 the defect can capture an electron from the conduction-band bottom, which frees 1.04 eV. The atoms then move, by 5.7 amu^½ Å in mass-weighted distance, and give 0.63 eV to phonons, so the emission peaks at 0.41 eV. Of that relaxation, 0.10 eV is the correction for the cell's size, mostly for the ions' polarisation beyond it. The motion and its forces are only those within the cell. By the forces that set off that motion, the phonons' mean energy is 24 meV, and so the Huang–Rhys factor is 26. That makes the band 0.29 eV wide at half its height in the cold, and 0.44 eV at 300 K. The two states' parabolas cross 0.07 eV up, which is the classical barrier to capture without light. Any error in HSE06's gap passes into these energies. Stiff modes rule the phonons' mean energy, so the Huang–Rhys factor is a lower bound. By these energies so much of what the capture frees goes to phonons that it would hardly give light, so its peak and width are only for information. In our tests in GaN, this method's emission peaks were 0.15 to 0.9 eV too low.", "That near the valence-band top, and at so high a charge, (+2/+1) may not lie in the gap at all, given the error of the correction for the cell's size.", "A separate search, for the crystal's doping limits, found this defect lower, with a formation energy at the valence-band top of 1.96 eV at a charge of −1 and 3.10 eV at −2, though perhaps on another site. So a stable charge or a level may be missing or wrong here.", "No growth is in equilibrium with so unstable a crystal. Its own atoms' chemical potentials are on average 0.06 eV higher than those that are used, and one element's may be many times that, which would shift the formation energies, but not the levels.", "The level (+2/+1) lies inside r²SCAN's own valence band, and would leave the gap if it moved with that edge to HSE06's. The charge +1 is stable by only 0.10 eV, which is within this method's error, so it may not be stable at all.", "The remark that a lower form exists rests on a run at a charge of +4, beyond the charges that were calculated here. So a further charge may be stable, but that doesn't show a lower form at any of these.", "The remaining notes are on the crystal's structure and ground state.", "The crystal lies 112 meV per atom above another structure of this formula, one built by analogy with a form of InSiTe₃, in space group P-31m.", "At its size, the gap in r²SCAN+rVV10 is typically 20 to 40% too narrow, by our tests, and can be under half the real one."]}, "run_times": {"this_property": ["Our DFT code, r²SCAN single point, 2 runs (10 atoms): 14 s (40 k-points) and 23 s (160 k-points) on 4 vCPUs (AMD EPYC).", "Our DFT code, r²SCAN single point with band energies (10 atoms, 40 k-points, bands at 100 k-points): 13 s on 16 vCPUs (AMD EPYC).", "Our DFT code, r²SCAN single point with band energies, 2 runs (10 atoms, 40 k-points): 21 s (bands at 54 k-points) and 25 s (bands at 50 k-points) on 4 vCPUs (AMD EPYC).", "Our DFT code, HSE06 single point with band energies (10 atoms, 80 k-points, bands at 4 k-points): 3.2 min on 16 vCPUs (AMD EPYC).", "Our DFT code, r²SCAN single point with band energies (10 atoms, 96 k-points, bands at 4 k-points): 28 s on 4 vCPUs (Intel Xeon).", "Our DFT code, r²SCAN DFPT Γ-point phonons, permittivity and Born charges with their ground state (10 atoms, 96 k-points, further k-points of its own for the field's response): 44 s on 16 vCPUs (AMD EPYC).", "pydefect, finite-size charge corrections, 10 runs: 2 to 3 s each on 4 vCPUs (Intel Xeon), summing to 21 s.", "Its runs, timed or not, include those on the perfect crystal, and any on an element, but not those behind its hull of competing phases."]}}